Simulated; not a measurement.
{"series": "The Σ19 (532)[-111] symmetric tilt boundary in rock salt crystals", "what_changes": "the crystal", "about": "These values are gathered from the members' own records, and the series may have further members that aren't given here. A pair of members is compared in the methods that have both. The methods disagree on it if two put it in opposite orders, each by more than any stated margin, and it's otherwise too close to tell if one is within that margin. Signs are counted likewise. A percentage is null where the mean size is within the margin. Agreement between methods doesn't show that they're right.", "quantities": [{"quantity": "the boundary's energy, in J/m²", "methods_and_checks": [{"for": ["MgO"], "about": "DFT at 0 K in the DFT code, on the lowest form that a search with potentials found, but for any that was set aside. r²SCAN relaxed it, and HSE06 and PBEsol are single points, scaled to their own bulk volumes. The boundary has the crystal's own composition. The parted faces keep the boundary's repeat, with no larger reconstruction, and may keep part of the boundary. A larger repeat or a further search may find a weaker cut. Too few measurements could be compared to pass or fail our energies of oxides' boundaries. The mean error of r²SCAN was 0.83 J/m² for 2 loosely measured polycrystals, MgO and Al₂O₃ (45% of their size). Two or three ordered boundaries stood for each."}, {"for": ["TiN"], "about": "DFT at 0 K in the DFT code, on the lowest form that a search with potentials found, but for any that was set aside. r²SCAN relaxed it, and PBEsol and RPBE are single points, scaled to their own bulk volumes. The boundary has the crystal's own composition. The parted faces keep the boundary's repeat, with no larger reconstruction, and may keep part of the boundary. A larger repeat or a further search may find a weaker cut. Our energies of conducting compounds' boundaries have no lab check, as we found no usable measurement."}], "members": [{"member": "MgO", "r²SCAN": 2.684, "HSE06": 2.624, "PBEsol": 2.52}, {"member": "TiN", "r²SCAN": 2.595, "PBEsol": 2.732, "RPBE": 2.219}], "agreement": {"margin": 0.02, "all methods": {"on_each_member's_sign": {"agree": 2, "disagree": 0}, "on_each_pair's_order": {"agree": 0, "disagree": 1}}, "PBEsol against r²SCAN": {"on_each_member's_sign": {"agree": 2, "disagree": 0}, "on_each_pair's_order": {"agree": 0, "disagree": 1}, "mean_difference": -0.0135, "mean_absolute_difference_as_percent_of_the_mean_size": 5.7, "mean_absolute_difference_in_changes_between_members_as_percent_of_their_mean_size": 338.2}}}, {"quantity": "the work of separation, in J/m²", "methods_and_checks": [{"for": ["MgO"], "about": "DFT at 0 K in the DFT code, on the lowest form that a search with potentials found, but for any that was set aside. r²SCAN relaxed it, and HSE06 and PBEsol are single points, scaled to their own bulk volumes. The boundary has the crystal's own composition. The parted faces keep the boundary's repeat, with no larger reconstruction, and may keep part of the boundary. A larger repeat or a further search may find a weaker cut. Too few measurements could be compared to pass or fail our energies of oxides' boundaries. The mean error of r²SCAN was 0.83 J/m² for 2 loosely measured polycrystals, MgO and Al₂O₃ (45% of their size). Two or three ordered boundaries stood for each."}, {"for": ["TiN"], "about": "DFT at 0 K in the DFT code, on the lowest form that a search with potentials found, but for any that was set aside. r²SCAN relaxed it, and PBEsol and RPBE are single points, scaled to their own bulk volumes. The boundary has the crystal's own composition. The parted faces keep the boundary's repeat, with no larger reconstruction, and may keep part of the boundary. A larger repeat or a further search may find a weaker cut. Our energies of conducting compounds' boundaries have no lab check, as we found no usable measurement."}], "members": [{"member": "MgO", "r²SCAN": 1.98, "HSE06": 1.74, "PBEsol": 1.85}, {"member": "TiN", "r²SCAN": 2.78, "PBEsol": 2.92, "RPBE": 1.97}], "agreement": {"margin": 0.04, "all methods": {"on_each_member's_sign": {"agree": 2, "disagree": 0}, "on_each_pair's_order": {"agree": 1, "disagree": 0}}, "PBEsol against r²SCAN": {"on_each_member's_sign": {"agree": 2, "disagree": 0}, "on_each_pair's_order": {"agree": 1, "disagree": 0}, "mean_difference": 0.005, "mean_absolute_difference_as_percent_of_the_mean_size": 5.7, "mean_absolute_difference_in_changes_between_members_as_percent_of_their_mean_size": 33.8}}}, {"quantity": "the excess volume, in Å³/Å²", "methods_and_checks": [{"for": ["MgO"], "about": "DFT at 0 K in the DFT code, on the lowest form that a search with potentials found, but for any that was set aside. r²SCAN relaxed it, and HSE06 and PBEsol are single points, scaled to their own bulk volumes. The boundary has the crystal's own composition. The parted faces keep the boundary's repeat, with no larger reconstruction, and may keep part of the boundary. A larger repeat or a further search may find a weaker cut. Too few measurements could be compared to pass or fail our energies of oxides' boundaries. The mean error of r²SCAN was 0.83 J/m² for 2 loosely measured polycrystals, MgO and Al₂O₃ (45% of their size). Two or three ordered boundaries stood for each."}, {"for": ["TiN"], "about": "DFT at 0 K in the DFT code, on the lowest form that a search with potentials found, but for any that was set aside. r²SCAN relaxed it, and PBEsol and RPBE are single points, scaled to their own bulk volumes. The boundary has the crystal's own composition. The parted faces keep the boundary's repeat, with no larger reconstruction, and may keep part of the boundary. A larger repeat or a further search may find a weaker cut. Our energies of conducting compounds' boundaries have no lab check, as we found no usable measurement."}], "members": [{"member": "MgO", "r²SCAN": 0.73}, {"member": "TiN", "r²SCAN": 0.51}]}]}